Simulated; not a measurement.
{"fragment": "Ir(EtCp)", "formula": "IrC7H9", "abbreviations": {"EtCp": "ethylcyclopentadienyl, C7H9"}, "face": "Ir(211)", "about": "Part of a network of reactions for the thermal atomic layer deposition of Ir on itself. The slab was cut from the crystal at rev-vdW-DF2's lattice (a = 3.859 Å), and is 8.5 Å thick, with its lowest 50% of atoms held. It has (111) terraces three atoms wide, between (100) steps. In rev-vdW-DF2's tests of this slab with Cl, CO and an adatom, a finer k-mesh than the energies' moved an energy of adsorption by up to 0.008 eV (0.4%), a wider cell (where the site was the same) by 0.009 eV (0.5%), and more held layers by 0.02 eV (1.2%), where the percentages are of those energies' mean size.", "method": "Plane-wave PAW DFT. rev-vdW-DF2 made the structures and vibrations, from starts that learned potentials proposed, and r²SCAN+rVV10, optB88-vdW and RPBE are single points on those structures. optB88-vdW is close kin to rev-vdW-DF2, so their agreement shows little, and RPBE has no dispersion, so it binds large fragments too weakly. A star marks what is adsorbed. Each fragment is alone in its cell on a clean face, where a film that grows is crowded and rough. Energies are electronic, with no zero-point energy unless they say so. The slab is Ir72, with its lowest 36 atoms held, in a cell of 1.09 nm² by 25 Å, with a dipole correction. Its k-mesh is 2×2 shifted for structures and 3×3 shifted for energies, which are extrapolated from a Gaussian smearing of 0.2 eV. Each energy had a search for lower electronic states. rev-vdW-DF2's also tested for a magnet, and the other methods have spin only where it found one. Free molecules and solids were relaxed in rev-vdW-DF2 too, in cells and meshes of their own, and each method has one cutoff for them and the slab. Atoms count as bonded within 1.22 times the sum of their covalent radii plus 0.1 Å, and hollows of different stacking aren't told apart. Wavenumbers are with the slab held still, so by the reduced mass the stretch of a bond to one of its atoms is too low, by up to about half where that atom is much the lighter.", "search": "The learned potential PET-MAD relaxed 112 starts, which were made by docking it at random sites. It then tried 96 changes to the lowest. Another learned potential relaxed 144 more starts. DFT relaxed 5 of the proposed structures.", "known_errors": ["Against 9 binding energies of H, O and small molecules on Ru, Rh and Ir, derived from measurements, the mean absolute error was 0.33 eV (29% of the mean size) in rev-vdW-DF2, 0.49 (43%) in r²SCAN+rVV10, 0.33 (29%) in optB88-vdW and 0.29 (25%) in RPBE. In rev-vdW-DF2, all of them were too strong. RPBE's error is mostly that of NH₃ and two alkanes, which it binds too weakly or not at all. In rev-vdW-DF2, 7 differences between them of over 0.2 eV (0.61 on average) were 25% off, and 100% had the right sign. So rev-vdW-DF2 missed our pass mark (0.2 eV and 25%, with differences under 50% off and 85% right in sign). Trends between faces are barely tested. No measured case had a halogen, a precursor or a large ligand, or was on Mo or a compound.", "In all 26 whole reactions that were checked against tabulated enthalpies (of metal halides, carbonyls and RuO₄), all four methods put the way from the gaseous precursor to the film too far uphill, by a mean 1.6 to 1.9 eV a molecule (47% to 57% of the mean size). Their spread doesn't show this error, and how it's shared among the steps is unknown.", "A random 75 early fragments were searched again, about three times as hard and from another seed. In rev-vdW-DF2 that found a state over 0.1 eV lower (3% of a mean formation energy) in 6 of them, by at most 0.8 eV. The larger ones among them had had about 50 to 65 starts on PET-MAD, where later ones have 112."], "first_starts_that_became_something_else_on_PET-MAD": {"Ir(cyclo[C(CH2CH3)CHCCHCH])* + H*": 1, "IrH(cyclo[C(CH2CH3)CHCCHCH])*": 1}, "formation_energy_eV": {"reaction": "Ir(solid) + 7 CH4(g) → Ir(EtCp)* + 9.5 H2(g)", "rev-vdW-DF2": 4.55, "r²SCAN+rVV10": 5.02, "optB88-vdW": 4.61, "RPBE": 6.92, "range": "2.37 eV, 45% of their mean size (0.47 eV without RPBE)", "signs": "agree"}, "in_rev-vdW-DF2": {"bonded": "Ir to 5 Ir; C to 1 Ir (×4)", "bonds_to_the_slab_Å": {"Ir1–Ir(s)": [2.54, 2.55, 2.61, 2.72, 2.72], "C9–Ir(s)": [2.29], "C12–Ir(s)": [2.24], "C14–Ir(s)": [2.21], "C16–Ir(s)": [2.19]}, "own_bonds_Å": {"C2–C6": 1.53, "C6–C9": 1.51, "Ir1–C10": 2.09, "C9–C10": 1.49, "C10–C12": 1.48, "C12–C14": 1.44, "C9–C16": 1.44, "C14–C16": 1.49}, "bader_charge_e": -0.03, "bader_charges_e": {"Ir1": 0.1, "C2": 0.02, "C6": 0.07, "C9": -0.07, "C10": -0.14, "C12": -0.09, "C14": -0.09, "C16": -0.09}, "work_function_eV": {"clean": 5.53, "with_it": 4.37}, "d_band_centre_of_the_bonded_atoms_when_clean_eV": -2.1, "largest_move_of_a_slab_atom_Å": 0.17, "wavenumbers_cm-1": "63 89 102 111 130 136 153 165 213 265 336 362 394 428 574 599 645 754 762 783 817 831 866 897 938 949 955 1026 1035 1043 1127 1174 1232 1255 1280 1302 1334 1360 1383 1406 1438 1439 2883 2927 2930 2991 3003 3006 3080 3095 3112", "poses_and_their_eV_above_it_on_the_structures_mesh": [["Ir to 5 Ir; C to 1 Ir (×4)", 0.0], ["Ir to 5 Ir", 0.06], ["Ir to 5 Ir; C to 1 Ir (×4)", 0.07], ["Ir to 5 Ir", 0.13], ["Ir to 5 Ir; C to 1 Ir (×2)", 0.38]], "structure_Å": "Ir1 0.00 0.00 0.71; C2 2.28 -1.93 2.85; H3 2.57 -1.99 1.78; H4 3.11 -2.35 3.44; H5 2.18 -0.87 3.11; C6 1.00 -2.72 3.10; H7 1.13 -3.78 2.82; H8 0.77 -2.71 4.19; C9 -0.22 -2.18 2.41; C10 -0.64 -0.75 2.55; H11 -0.18 -0.13 3.33; C12 -2.11 -0.71 2.36; H13 -2.73 0.08 2.77; C14 -2.57 -2.03 2.04; H15 -3.58 -2.40 2.23; C16 -1.39 -2.94 2.05; H17 -1.49 -4.01 2.27; Ir(s) -1.06 0.93 -1.40; Ir(s) 1.14 -0.86 -1.40; Ir(s) 1.42 1.73 -0.64; Ir(s) -0.33 -2.64 0.16; Ir(s) -2.51 -0.88 0.16"}, "notes_on_the_results": {"doubts": ["It has a ring that lies on the slab, and holds its Ir by only one carbon, so it's well on the way to splitting."]}, "run_times": ["a search for a fragment's poses with the learned potential PET-MAD (89 atoms): 876 s on 16 vCPUs (AMD EPYC).", "relaxations with a learned potential, and not DFT (89 atoms): 43 s on one shared H100.", "rev-vdW-DF2 relaxation of a slab, 6 runs (72 to 89 atoms): 37 to 687 s each on 16 vCPUs (AMD EPYC, Intel Xeon).", "rev-vdW-DF2 single point on a slab, with a search for lower electronic states, 4 runs (72 to 89 atoms): 23 to 743 s each on 16 vCPUs (AMD EPYC, Intel Xeon).", "r²SCAN+rVV10 single point on a slab, with a search for lower electronic states, 2 runs (72 to 89 atoms): 120 to 528 s each on 16 vCPUs (AMD EPYC, Intel Xeon).", "optB88-vdW single point on a slab, with a search for lower electronic states, 2 runs (72 to 89 atoms): 48 to 123 s each on 16 vCPUs (AMD EPYC, Intel Xeon).", "RPBE single point on a slab, with a search for lower electronic states, 2 runs (72 to 89 atoms): 37 to 69 s each on 16 vCPUs (AMD EPYC).", "rev-vdW-DF2 force constants of an adsorbate by finite differences in the DFT code, 3 runs (89 atoms): 571 to 2,233 s each on 16 vCPUs (AMD EPYC, Intel Xeon)."]}